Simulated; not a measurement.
{"formula": "CdC2O4", "space_group": "P2_1/c", "property": "Bader charges", "method": {"name": "r²SCAN, with Bader's analysis of the density", "program": "our DFT code", "known_error": "In our tests on over 100 crystals, our DFT code's and VASP's mean charges of an element differed by 0.01 e in the median, and by about 0.3 e at most, in perchlorates, where our DFT code's match a calculation with all the electrons."}, "notes": ["A Bader charge is not an oxidation state: in a salt it's usually smaller, and in an alloy it also counts how the atoms share the space.", "Our own script averages the atoms' charges, and gives any maximum of the density on a bond between two like atoms of a non-metal or metalloid to those atoms.", "The remaining notes are on the crystal's structure and ground state.", "The gap in r²SCAN is typically 20 to 30% too narrow, by our tests."], "structure": {"cell": {"a": 5.829, "b": 5.295, "c": 6.356, "beta": 122.77}, "sites": [["Cd", "2a", 0, 0, 0], ["C", "4e", 0.4552, 0.1209, 0.5382], ["O", "4e", 0.2121, 0.1941, 0.3909], ["O", "4e", 0.3741, 0.7284, 0.7625]], "relaxed_in": "r²SCAN", "starting_structure": "a measured one from the Crystallography Open Database"}, "values": {"mean_charges_e": {"Cd": 1.43, "C": 1.77, "O": -1.24}, "mean_basin_volumes_Å3": {"Cd": 15.3, "C": 4.1, "O": 14.8}}, "ground_state": {"method": "r²SCAN", "program": "our DFT code", "energy_above_hull_meV_per_atom": 86, "magnetic_order": "none"}, "run_times": {"this_property": ["Our DFT code, r²SCAN single point with Bader charges (14 atoms, 252 k-points): 25 s on 4 vCPUs (AMD EPYC)."]}}